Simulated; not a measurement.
{"formula": "BaGaAl", "space_group": "P4/nmm", "property": "Bader charges", "method": {"name": "r²SCAN, with Bader's analysis of the density", "program": "our DFT code", "known_error": "In our tests on over 100 crystals, our DFT code's and VASP's mean charges of an element differed by 0.01 e in the median, and by about 0.3 e at most, in perchlorates, where our DFT code's match a calculation with all the electrons."}, "notes": ["A Bader charge is not an oxidation state: in a salt it's usually smaller, and in an alloy it also counts how the atoms share the space.", "Our own script averages the atoms' charges, and gives any maximum of the density on a bond between two like atoms of a non-metal or metalloid to those atoms.", "Electrons between the atoms, as in an electride, count as an atom's unless the density has a maximum there."], "caution": "The crystal's structure or ground state is in some doubt; see the notes after the results.", "structure": {"origin_choice": 2, "cell": {"a": 4.494, "c": 8.287}, "sites": [["Ba", "2c", 0.25, 0.25, 0.3196], ["Ga", "2c", 0.25, 0.25, 0.8131], ["Al", "2a", 0.75, 0.25, 0]], "relaxed_in": "r²SCAN", "starting_structure": "a calculated one from the Alexandria database"}, "values": {"mean_charges_e": {"Ba": 1.08, "Ga": -1.51, "Al": 0.43}, "mean_basin_volumes_Å3": {"Ba": 32.2, "Ga": 34.0, "Al": 17.5}}, "ground_state": {"method": "r²SCAN", "program": "our DFT code", "energy_above_hull_meV_per_atom": 0, "magnetic_order": "none"}, "notes_on_the_results": {"notes": ["The remaining notes are on the crystal's structure and ground state.", "Learned potentials relaxed some other structures of this formula and put them higher, and DFT didn't calculate them, so one may still be lower."]}, "run_times": {"this_property": ["Our DFT code, r²SCAN single point with Bader charges (6 atoms, 512 k-points): 12 s on 4 vCPUs (AMD EPYC)."]}}